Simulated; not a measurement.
{"formula": "CsRb2CdF6", "space_group": "P-1", "property": "magnetic ground state among collinear orders", "method": {"name": "r²SCAN", "program": "dft", "known_error": "On oxides and halides that come out as metals without a U in our tests, it told rightly whether a magnet has a net moment or is an antiferromagnet in 25 of 44, and gave moments to 32 of 38 that have no magnetic order. Its competing phases and elements may have used any of our builds. Put on one zero, their energies agreed within 0.13 meV per atom in nine of ten, but about one magnetic run in fifty ended in another state."}, "notes": ["The moments are spins alone, and a site's is that within a sphere whose radius is about 0.4 of its atom's shortest bond.", "A label such as F1 counts that element's sites, in the structure's order.", "Without a U, r²SCAN can turn an insulating oxide or halide with moments into a metal.", "r²SCAN can give a metal moments that are too large, or that the real one lacks, and can choose the wrong order."], "caution": "Some of these results are doubtful; see the notes after them.", "structure": {"cell": {"a": 6.414, "b": 6.719, "c": 6.812, "alpha": 62.35, "beta": 60.65, "gamma": 61.15}, "sites": [["Cs", "1a", 0, 0, 0], ["Rb", "2i", 0.2205, 0.2643, 0.2771], ["Cd", "1h", 0.5, 0.5, 0.5], ["F", "2i", 0.2242, 0.6497, 0.3327], ["F", "2i", 0.2437, 0.3481, 0.8201], ["F", "2i", 0.3425, 0.812, 0.6073]], "relaxed_in": "r²SCAN", "starting_structure": "a calculated one from the Alexandria database"}, "values": {"magnetic_order": "ferromagnetic", "kind_of_order_is_decided_in_this_method": false, "net_moment_μB_per_formula_unit": 1.0, "magnetisation_T": 0.054, "site_moments_μB": {"Cd": 0.19, "F1": 0.11, "F2": 0.15, "F3": 0.14}, "spin_polarisation_at_fermi_level_percent": -100, "whole_band_gap_of_the_insulating_spin_eV": 5.98, "list_of_orders": [{"order": "parallel spins", "energy_meV_per_magnetic_atom": 0}, {"order": "spins opposed in all of the Cd–Cd pairs at 6.41 Å, half at 6.69 Å and none at 6.72 Å", "energy_meV_per_magnetic_atom": 1.5}, {"order": "spins opposed in all of the Cd–Cd pairs at 6.41 Å, half at 6.69 Å and all at 6.72 Å", "energy_meV_per_magnetic_atom": 2.6}, {"order": "spins opposed in none of the Cd–Cd pairs at 6.41 Å, all at 6.69 Å and all at 6.72 Å", "energy_meV_per_magnetic_atom": 3.0}]}, "ground_state": {"method": "r²SCAN", "program": "dft", "energy_above_hull_meV_per_atom": 50}, "notes_on_the_results": {"notes": ["By their coarse meshes of k-points, the list's energies can be several meV off.", "The polarisation is averaged over about 0.1 eV, and is negative since it favours the minority spin.", "The magnetic order is undecided, since the lowest states are too close to rank with confidence. One of them has opposed spins and no net moment, and the values are for another.", "This is the lowest state found from ten collinear starts. The list's distances and energies, per Cd, are from rougher runs with fewer k-points, on the structure relaxed from parallel spins. With the full k-points, and relaxed only where that promised a gain, the best other state lies 1.4 meV per Cd higher. The list leaves out further states, from +16.8 up.", "It is a half-metal, with its gap in the majority spin."]}}